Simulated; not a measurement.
{"series": "cyclo[C(CH2CH3)CH2CH2CHCH]*, on the clean faces of conductors", "what_changes": "the face", "about": "These values are gathered from the members' own records, and the series may have further members that aren't given here. A pair of members is compared in the methods that have both. The methods disagree on it if two put it in opposite orders, each by more than any stated margin, and it's otherwise too close to tell if one is within that margin. Signs are counted likewise. A percentage is null where the mean size is within the margin. Agreement between methods doesn't show that they're right.", "quantities": [{"quantity": "the energy of 7 CH4(g) → cyclo[C(CH2CH3)CH2CH2CHCH]* + 8.5 H2(g), in eV", "methods_and_checks": ["Plane-wave PAW DFT. rev-vdW-DF2 made the structures and vibrations, from starts that learned potentials proposed, and r²SCAN+rVV10, optB88-vdW and RPBE are single points on those structures. optB88-vdW is close kin to rev-vdW-DF2, so their agreement shows little, and RPBE has no dispersion, so it binds large fragments too weakly. A star marks what is adsorbed. Each fragment is alone in its cell on a clean face, where a film that grows is crowded and rough. Energies are electronic, with no zero-point energy unless they say so. Against 9 binding energies of H, O and small molecules on Ru, Rh and Ir, derived from measurements, the mean absolute error was 0.33 eV (29% of the mean size) in rev-vdW-DF2, 0.49 (43%) in r²SCAN+rVV10, 0.33 (29%) in optB88-vdW and 0.29 (25%) in RPBE. In rev-vdW-DF2, all of them were too strong. RPBE's error is mostly that of NH₃ and two alkanes, which it binds too weakly or not at all. In rev-vdW-DF2, 7 differences between them of over 0.2 eV (0.61 on average) were 25% off, and 100% had the right sign. So rev-vdW-DF2 missed our pass mark (0.2 eV and 25%, with differences under 50% off and 85% right in sign). Trends between faces are barely tested. No measured case had a halogen, a precursor or a large ligand, or was on Mo or a compound."], "members": [{"member": "Co(0001)", "rev-vdW-DF2": 5.15, "r²SCAN+rVV10": 5.88, "optB88-vdW": 5.21, "RPBE": 7.88}, {"member": "CoAl(110)", "rev-vdW-DF2": 5.04, "r²SCAN+rVV10": 5.66, "optB88-vdW": 5.13, "RPBE": 7.53}, {"member": "CoSi₂(110)", "rev-vdW-DF2": 5.3, "r²SCAN+rVV10": 5.98, "optB88-vdW": 5.27, "RPBE": 7.53}, {"member": "CoSi₂(111)", "rev-vdW-DF2": 5.43, "r²SCAN+rVV10": 6.12, "optB88-vdW": 5.34, "RPBE": 7.41}, {"member": "CsCl-type RuSi(110)", "rev-vdW-DF2": 5.45, "r²SCAN+rVV10": 6.21, "optB88-vdW": 5.49, "RPBE": 7.99}, {"member": "Ir(100)", "rev-vdW-DF2": 4.19, "r²SCAN+rVV10": 4.64, "optB88-vdW": 4.26, "RPBE": 6.88}, {"member": "Ir(111)", "rev-vdW-DF2": 4.57, "r²SCAN+rVV10": 4.98, "optB88-vdW": 4.65, "RPBE": 7.33}, {"member": "Ir(211)", "rev-vdW-DF2": 3.64, "r²SCAN+rVV10": 4.06, "optB88-vdW": 3.67, "RPBE": 6.06}, {"member": "IrAl(110)", "rev-vdW-DF2": 5.05, "r²SCAN+rVV10": 5.66, "optB88-vdW": 5.13, "RPBE": 7.46}, {"member": "IrSi(011)", "rev-vdW-DF2": 4.72, "r²SCAN+rVV10": 5.21, "optB88-vdW": 4.78, "RPBE": 7.02}, {"member": "Mo(110)", "rev-vdW-DF2": 4.36, "r²SCAN+rVV10": 4.91, "optB88-vdW": 4.49, "RPBE": 7.08}, {"member": "Ni(111)", "rev-vdW-DF2": 5.06, "r²SCAN+rVV10": 5.74, "optB88-vdW": 5.06, "RPBE": 7.71}, {"member": "NiAl(100)", "rev-vdW-DF2": 4.32, "r²SCAN+rVV10": 5.04, "optB88-vdW": 4.22, "RPBE": 6.6}, {"member": "NiAl(110)", "rev-vdW-DF2": 6.02, "r²SCAN+rVV10": 6.85, "optB88-vdW": 5.9, "RPBE": 8.07}, {"member": "NiSi₂(111)", "rev-vdW-DF2": 5.12, "r²SCAN+rVV10": 5.8, "optB88-vdW": 5.01, "RPBE": 7.07}, {"member": "Ni₂Al₃(10-11)", "rev-vdW-DF2": 4.65, "r²SCAN+rVV10": 5.47, "optB88-vdW": 4.55, "RPBE": 6.82}, {"member": "Rh(100)", "rev-vdW-DF2": 4.39, "r²SCAN+rVV10": 4.81, "optB88-vdW": 4.39, "RPBE": 7.07}, {"member": "Rh(111)", "rev-vdW-DF2": 4.56, "r²SCAN+rVV10": 4.99, "optB88-vdW": 4.61, "RPBE": 7.34}, {"member": "Rh(211)", "rev-vdW-DF2": 4.08, "r²SCAN+rVV10": 4.52, "optB88-vdW": 4.08, "RPBE": 6.58}, {"member": "Ru(0001)", "rev-vdW-DF2": 4.43, "r²SCAN+rVV10": 4.89, "optB88-vdW": 4.55, "RPBE": 7.29}, {"member": "Ru(10-11)", "rev-vdW-DF2": 4.16, "r²SCAN+rVV10": 4.62, "optB88-vdW": 4.32, "RPBE": 6.91}, {"member": "Ru(10-15)", "rev-vdW-DF2": 3.92, "r²SCAN+rVV10": 4.37, "optB88-vdW": 3.94, "RPBE": 6.4}, {"member": "RuAl(100)", "rev-vdW-DF2": 5.25, "r²SCAN+rVV10": 6.15, "optB88-vdW": 5.14, "RPBE": 7.2}, {"member": "RuAl(110)", "rev-vdW-DF2": 4.69, "r²SCAN+rVV10": 5.29, "optB88-vdW": 4.79, "RPBE": 7.16}, {"member": "δ-Ni₂Si(100)", "rev-vdW-DF2": 4.88, "r²SCAN+rVV10": 5.48, "optB88-vdW": 4.89, "RPBE": 7.2}], "agreement": {"margin": 0.05, "all methods but RPBE": {"on_each_member's_sign": {"agree": 25, "disagree": 0}, "on_each_pair's_order": {"agree": 268, "disagree": 15, "too_close_to_tell": 17}}, "all methods": {"on_each_member's_sign": {"agree": 25, "disagree": 0}, "on_each_pair's_order": {"agree": 227, "disagree": 49, "too_close_to_tell": 24}}, "r²SCAN+rVV10 against rev-vdW-DF2": {"on_each_member's_sign": {"agree": 25, "disagree": 0}, "on_each_pair's_order": {"agree": 279, "disagree": 4, "too_close_to_tell": 17}, "mean_difference": 0.596, "mean_absolute_difference_as_percent_of_the_mean_size": 12.6, "mean_absolute_difference_in_changes_between_members_as_percent_of_their_mean_size": 26.8}, "optB88-vdW against rev-vdW-DF2": {"on_each_member's_sign": {"agree": 25, "disagree": 0}, "on_each_pair's_order": {"agree": 276, "disagree": 6, "too_close_to_tell": 18}, "mean_difference": 0.0176, "mean_absolute_difference_as_percent_of_the_mean_size": 1.5, "mean_absolute_difference_in_changes_between_members_as_percent_of_their_mean_size": 14.9}, "RPBE against rev-vdW-DF2": {"on_each_member's_sign": {"agree": 25, "disagree": 0}, "on_each_pair's_order": {"agree": 235, "disagree": 40, "too_close_to_tell": 25}, "mean_difference": 2.45, "mean_absolute_difference_as_percent_of_the_mean_size": 51.6, "mean_absolute_difference_in_changes_between_members_as_percent_of_their_mean_size": 50.3}}}]}